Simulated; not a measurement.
{"formula": "Ba2SrCa7", "space_group": "Cmmm", "property": "orbital make-up of the electronic states", "method": {"name": "r²SCAN, with Löwdin's projections of the states", "program": "our DFT code", "known_error": "In our tests on 61 crystals, our DFT code and VASP agreed within 0.05 eV on a centre and 1 point on a share nine times in ten, but another choice of orbitals often changes a share by 10 to 60% of itself, and typically moves a centre by 0.1 eV, or by 0.3 for an early metal's d and 0.7 for a metal's p."}, "notes": ["Our DFT code projects the states on free atoms' orbitals, made orthogonal by Löwdin's method, and our own script averages over energy, so counts and shares are approximate.", "A shell's centre is the mean energy of the middle 80% of its filled states, over all its element's atoms, and its marks are the means around their 10% and 90% points. Its count includes its share of the bonds, so a formally empty shell has one too.", "Energies are from the Fermi level, and states are counted down to −17 eV. A shell may have gaps between its marks, so its centre is a mean and needn't be a level. Weight in a distant band can pull a mark far out, and the centre too.", "Densities of states are of both spins, and are converged to about 5%, except beside narrow peaks and in dips. Those at the Fermi level are averaged over about 0.1 eV, so beside a steep edge they take in its tail.", "The rest of the states lies in shells that aren't named, such as most elements' outer s, or in no orbital, as between the atoms. Most metals' empty p shells aren't projected on, so their neighbours' counts and shares take in part of that weight.", "The empty d shells of Ba, Sr and Ca are projected on for the shares, and not for the counts.", "The d shells of Ba, Sr and Ca are wide enough to take in part of the neighbours' states, so their weight at the Fermi level can be too high.", "These states are calculated without spin–orbit coupling, which would split Ba 5p."], "caution": "The crystal's structure or ground state is in some doubt; see the notes after the results.", "values": {"filled_shells": {"Ba 5p": {"electrons_per_atom": 6.0, "centre_eV": -14.63, "lower_mark_eV": -15.0, "upper_mark_eV": -14.5}}, "states_at_the_fermi_level_per_eV_per_atom": 0.74, "mean_states_per_eV_per_atom_in_ranges_from_the_fermi_level": {"−1.5 to 0 eV": 0.85, "−0.3 to 0 eV": 0.93, "0 to 0.3 eV": 0.82, "0 to 1.5 eV": 1.54}, "shares_at_the_fermi_level_percent": {"Ca 3d": 45, "Ba 5d": 24, "Sr 4d": 10, "the rest": 21}, "states_at_the_fermi_level_per_eV_per_atom_of_its_element": {"Ba 5d": 0.89, "Sr 4d": 0.73, "Ca 3d": 0.48}}, "structure": {"cell": {"a": 7.511, "b": 33.719, "c": 3.926}, "sites": [["Ba", "4i", 0, 0.207, 0], ["Sr", "2c", 0.5, 0, 0.5], ["Ca", "2a", 0, 0, 0], ["Ca", "4j", 0, 0.3183, 0.5], ["Ca", "8p", 0.249, 0.4029, 0]], "relaxed_in": "r²SCAN", "starting_structure": "a calculated one from the Alexandria database"}, "ground_state": {"method": "r²SCAN", "program": "our DFT code", "energy_above_hull_meV_per_atom": 78, "magnetic_order": "ferromagnetic", "kind_of_order_is_decided_in_this_method": false}, "notes_on_the_results": {"notes": ["Within 1.5 eV of the Fermi level the density of states, per eV and atom and averaged over about 0.1 eV, is highest (1.99) at +0.80 eV. Within 1.5 eV of the Fermi level it is lowest (0.64) at the lower end of that range.", "The remaining notes are on the crystal's structure and ground state.", "DFT often gives a metal weak moments that the real one lacks, so this one's may not be real.", "In its magnetic order, a distortion shifts atoms by up to 0.02 Å, which is averaged out in the structure that is given."]}, "run_times": {"this_property": ["Our DFT code, r²SCAN single point with density of states, 6 runs (10 atoms, 1,377-point k-mesh for the density of states, spin-polarised): from 11 min (225 k-points) to 31 min (896 k-points) on 16 vCPUs, summing to 2.0 h.", "Our DFT code, r²SCAN single point with density of states, 2 runs (10 atoms, 896 k-points, 1,377-point k-mesh for the density of states, spin-polarised): 18 to 26 min each on 32 vCPUs.", "Our DFT code, r²SCAN single point with density of states, with its SCF unconverged, 2 runs (10 atoms, 896 k-points, 1,377-point k-mesh for the density of states, spin-polarised): 19 to 23 min each on 16 vCPUs (AMD EPYC).", "Together these used 67 vCPU-hours.", "Of these, the runs added for the analysis of the shells (methods run: r²SCAN) used 38 vCPU-hours.", "Of these, the runs added for the analysis of the Fermi level (methods run: r²SCAN) used 28 vCPU-hours.", "A calculation may also rest on runs that weren't added for it."]}}